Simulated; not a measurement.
{"material": "Cd(0001) on NbN(001) (rock salt structure)", "family": "metal films on conducting carbides and nitrides", "design": {"metal": "Cd(0001)", "substrate": "NbN(001)"}, "interface": "Cd(0001) on NbN(001) (rock salt structure)", "metal_structure": "hcp", "model": "A clean film on a clean face, at 0 K. It is strained to a common cell with at least six of its atoms to a layer, and never to a smaller one or a multiple of that, even where the two lattices match, so it usually meets the face at many different sites. The work of adhesion is the work to part them, or twice the metal's surface energy if that is less. The contact angle follows from it by the Young–Dupré equation.", "method": "r²SCAN+rVV10 with PAW at 450 eV, in the DFT code. The learned potential PET-MAD searched for the face's reconstruction and the film's placing, and DFT relaxed the lowest that it found, with the ceramic's lower half held and the film's outer layers rigid. There is no dipole correction. Each material's crystal and surface energy, and an insulator's band edges, were calculated once beforehand, and aren't among this design's timed runs.", "check_against_measurements": {"summary": "The work of adhesion was compared with published wetting, mostly read at second hand (Samsonov 1980, Xiao 1996, Nicholas 1998, Frage 2002, and others). Nearly all is of liquid drops, whose works were divided by 0.78, the median ratio of the liquids' measured tensions to the calculated surface energies. Only six pairs on these crystals were scored, too few for a verdict. Changes between Ag, Cu, Co and Ni on TiN were 0.89 J/m² off, against 1.68 for predicting none. The one change of substrate was 2.7 J/m² off, against a single doubtful angle for Co on ZrN, so the least change is supported only for a change of metal. On TiN and TiC, Ag, Cu, Co and Sn came out 0.5 to 1.2 J/m² too high. Pairs that reacted in the laboratory or were disputed were left out, though some are allowed here, such as Co on TiC. The angle was not scored, and the height is unchecked. Those six are all on the rock salt structure. Two that were found later, Cu on Mo₂C and Ag on Ti₂SnC, were missed by 0.1 and 0.2 J/m². The second was calculated to wet fully, so its value is just twice silver's surface energy. The other structures are unchecked, as are films of Sb, Bi and compounds.", "properties": {"work of adhesion": {"bar": "missed, with an error in a change of 1.30 J/m² where at most 0.45 was allowed, on 4 independent changes where 8 were needed", "least_change_taken_as_resolved": "1.5 J/m²"}}}, "work_of_adhesion_J_per_m2": 0.92, "work_to_part_J_per_m2": 1.16, "work_to_part_before_sides_relax_J_per_m2": 1.38, "work_to_part_by_PET_MAD_J_per_m2": 0.47, "given_back_as_sides_relax_J_per_m2": {"film": 0.03, "ceramic": 0.19}, "contact_angle_degrees": 0, "metal_surface_energy_J_per_m2": 0.46, "ceramic_surface_energy_mean_of_both_faces_J_per_m2": 1.52, "first_layer_above_highest_ceramic_atom_angstrom": 2.68, "first_layer_to_nearest_ceramic_atom": {"Cd–N": {"least_angstrom": 2.63, "mean_angstrom": 3.09, "film_atoms": 14, "film_atoms_near_the_least": 5, "near_means_within_angstrom": 0.35}, "Cd–Nb": {"least_angstrom": 3.12, "mean_angstrom": 3.2, "film_atoms": 14, "film_atoms_near_the_least": 14, "near_means_within_angstrom": 0.35}}, "in_the_top_angstrom_of_a_cell_of_the_bare_face": "1 N and 1 Nb", "area_angstrom2": 106.6, "film_principal_strains": [0.0487, -0.0485], "angle_as_laid_between_film_shortest_in_plane_bond_and_face_shortest_repeat_degrees": 13.0, "k_mesh": [3, 3, 1], "structure_relaxed_by_PET_MAD": {"cell_angstrom": [[-9.34, -3.113, 0.0], [6.227, -9.34, 0.0], [0.0, 0.0, 29.313]], "elements": ["N", "N", "N", "N", "N", "N", "N", "N", "N", "N", "N", "Nb", "Nb", "Nb", "Nb", "Nb", "Nb", "Nb", "Nb", "Nb", "Nb", "Nb", "N", "N", "N", "N", "N", "N", "N", "N", "N", "N", "N", "Nb", "Nb", "Nb", "Nb", "Nb", "Nb", "Nb", "Nb", "Nb", "Nb", "Nb", "N", "N", "N", "N", "N", "N", "N", "N", "N", "N", "N", "Nb", "Nb", "Nb", "Nb", "Nb", "Nb", "Nb", "Nb", "Nb", "Nb", "Nb", "N", "N", "N", "N", "N", "N", "N", "N", "N", "N", "N", "Nb", "Nb", "Nb", "Nb", "Nb", "Nb", "Nb", "Nb", "Nb", "Nb", "Nb", "Cd", "Cd", "Cd", "Cd", "Cd", "Cd", "Cd", "Cd", "Cd", "Cd", "Cd", "Cd", "Cd", "Cd", "Cd", "Cd", "Cd", "Cd", "Cd", "Cd", "Cd", "Cd", "Cd", "Cd", "Cd", "Cd", "Cd", "Cd", "Cd", "Cd", "Cd", "Cd", "Cd", "Cd", "Cd", "Cd", "Cd", "Cd", "Cd", "Cd", "Cd", "Cd", "Cd", "Cd", "Cd", "Cd", "Cd", "Cd", "Cd", "Cd", "Cd", "Cd", "Cd", "Cd", "Cd", "Cd"], "positions_angstrom": [[-4.687, -4.663, 5.5], [1.54, -10.89, 5.5], [-1.573, -7.777, 5.5], [-1.573, -4.663, 5.5], [-1.573, -1.55, 5.5], [1.54, -7.777, 5.5], [1.54, -4.663, 5.5], [-7.8, -4.663, 5.5], [-1.573, -10.89, 5.5], [4.653, -7.776, 5.5], [-4.687, -7.777, 5.5], [-6.245, -6.221, 5.794], [-6.245, -3.107, 5.794], [-3.132, -9.334, 5.794], [-3.132, -6.221, 5.794], [-3.132, -3.107, 5.794], [-0.018, -9.334, 5.794], [-0.018, -6.221, 5.794], [-0.018, -3.107, 5.794], [6.209, -9.334, 5.794], [3.095, -9.334, 5.794], [3.095, -6.221, 5.794], [-6.227, -6.227, 7.846], [-6.227, -3.113, 7.846], [-3.113, -9.34, 7.846], [-3.113, -6.227, 7.846], [-3.113, -3.113, 7.846], [0.0, -9.34, 7.846], [0.0, -6.227, 7.846], [0.0, -3.113, 7.846], [-0.0, 0.0, 7.846], [3.114, -9.34, 7.846], [3.114, -6.227, 7.846], [-4.67, -4.67, 7.847], [-4.67, -1.557, 7.847], [-1.557, -7.784, 7.847], [-1.557, -4.67, 7.847], [-1.557, -1.557, 7.847], [1.557, -7.784, 7.847], [1.557, -4.67, 7.847], [-7.784, -4.67, 7.847], [-1.557, -10.897, 7.847], [4.67, -7.784, 7.847], [-4.67, -7.784, 7.847], [-4.772, -4.789, 10.036], [-4.582, -1.425, 10.034], [-1.582, -7.784, 10.047], [-1.509, -4.536, 10.048], [-1.655, -1.645, 10.05], [1.527, -7.763, 10.066], [1.439, -4.73, 10.041], [-7.683, -4.563, 10.057], [-1.574, -11.006, 10.039], [4.701, -7.675, 10.047], [-4.581, -7.765, 10.065], [-6.317, -6.33, 10.236], [-6.09, -3.031, 10.175], [-3.006, -9.365, 10.226], [-3.044, -6.129, 10.24], [-3.247, -3.186, 10.176], [-0.061, -9.384, 10.269], [-0.122, -6.227, 10.233], [0.086, -3.008, 10.2], [-0.102, -0.052, 10.216], [3.214, -9.264, 10.246], [3.103, -6.136, 10.237], [-6.262, -6.193, 12.396], [-6.22, -3.131, 12.3], [-3.16, -9.334, 12.34], [-3.141, -6.294, 12.386], [-3.109, -3.1, 12.305], [0.015, -9.314, 12.45], [0.026, -6.259, 12.352], [-0.046, -3.15, 12.35], [-3.063, -12.437, 12.386], [3.14, -9.371, 12.413], [3.1, -6.264, 12.378], [-4.625, -4.71, 12.217], [1.535, -10.847, 12.216], [-1.562, -7.81, 12.253], [-1.598, -4.758, 12.242], [-1.493, -1.509, 12.215], [1.607, -7.84, 12.236], [1.555, -4.648, 12.236], [-7.853, -4.728, 12.217], [-1.514, -10.831, 12.241], [4.683, -7.846, 12.236], [-4.8, -7.766, 12.252], [-6.255, -15.942, 14.933], [-7.42, -13.175, 15.467], [-8.4, -10.319, 15.571], [-3.374, -16.634, 15.186], [-4.512, -13.792, 15.619], [-5.572, -10.914, 15.424], [-0.556, -17.274, 15.323], [-1.624, -14.386, 15.578], [-2.768, -11.554, 15.164], [-3.935, -8.548, 15.358], [1.312, -15.035, 15.4], [0.112, -12.231, 14.914], [-10.353, -12.429, 15.268], [-5.065, -18.913, 15.337], [-4.901, -17.205, 18.118], [-5.998, -14.352, 18.233], [-7.088, -11.46, 18.299], [-2.0, -17.881, 18.191], [-3.086, -15.03, 18.231], [-4.197, -12.104, 18.245], [-5.328, -9.214, 18.181], [-0.182, -15.677, 18.156], [-1.324, -12.753, 18.215], [-2.439, -9.878, 18.062], [2.698, -16.324, 18.172], [-7.788, -16.524, 18.122], [-8.9, -13.664, 18.123], [-9.997, -10.777, 18.263], [-6.314, -15.965, 21.027], [-7.426, -13.074, 21.027], [-8.538, -10.183, 21.027], [-3.423, -16.632, 21.027], [-4.535, -13.741, 21.027], [-5.647, -10.85, 21.027], [-0.532, -17.3, 21.027], [-1.644, -14.408, 21.027], [-2.756, -11.517, 21.027], [-3.868, -8.626, 21.027], [1.247, -15.076, 21.027], [0.135, -12.185, 21.027], [-10.317, -12.407, 21.027], [-5.202, -18.856, 21.027], [-4.98, -17.151, 23.813], [-6.092, -14.26, 23.813], [-7.204, -11.369, 23.813], [-2.089, -17.818, 23.813], [-3.201, -14.927, 23.813], [-4.313, -12.036, 23.813], [-5.425, -9.145, 23.813], [-0.31, -15.594, 23.813], [-1.422, -12.703, 23.813], [-2.534, -9.812, 23.813], [2.581, -16.262, 23.813], [-7.871, -16.484, 23.813], [-8.983, -13.593, 23.813], [-10.095, -10.702, 23.813]]}, "structure_relaxed_by_DFT": {"cell_angstrom": [[-9.34, -3.113, 0.0], [6.227, -9.34, 0.0], [0.0, 0.0, 29.313]], "elements": ["N", "N", "N", "N", "N", "N", "N", "N", "N", "N", "N", "Nb", "Nb", "Nb", "Nb", "Nb", "Nb", "Nb", "Nb", "Nb", "Nb", "Nb", "N", "N", "N", "N", "N", "N", "N", "N", "N", "N", "N", "Nb", "Nb", "Nb", "Nb", "Nb", "Nb", "Nb", "Nb", "Nb", "Nb", "Nb", "N", "N", "N", "N", "N", "N", "N", "N", "N", "N", "N", "Nb", "Nb", "Nb", "Nb", "Nb", "Nb", "Nb", "Nb", "Nb", "Nb", "Nb", "N", "N", "N", "N", "N", "N", "N", "N", "N", "N", "N", "Nb", "Nb", "Nb", "Nb", "Nb", "Nb", "Nb", "Nb", "Nb", "Nb", "Nb", "Cd", "Cd", "Cd", "Cd", "Cd", "Cd", "Cd", "Cd", "Cd", "Cd", "Cd", "Cd", "Cd", "Cd", "Cd", "Cd", "Cd", "Cd", "Cd", "Cd", "Cd", "Cd", "Cd", "Cd", "Cd", "Cd", "Cd", "Cd", "Cd", "Cd", "Cd", "Cd", "Cd", "Cd", "Cd", "Cd", "Cd", "Cd", "Cd", "Cd", "Cd", "Cd", "Cd", "Cd", "Cd", "Cd", "Cd", "Cd", "Cd", "Cd", "Cd", "Cd", "Cd", "Cd", "Cd", "Cd"], "positions_angstrom": [[-4.687, -4.663, 5.5], [1.54, -10.89, 5.5], [-1.573, -7.777, 5.5], [-1.573, -4.663, 5.5], [-1.573, -1.55, 5.5], [1.54, -7.777, 5.5], [1.54, -4.663, 5.5], [-7.8, -4.663, 5.5], [-1.573, -10.89, 5.5], [4.653, -7.776, 5.5], [-4.687, -7.777, 5.5], [-6.245, -6.221, 5.794], [-6.245, -3.107, 5.794], [-3.132, -9.334, 5.794], [-3.132, -6.221, 5.794], [-3.132, -3.107, 5.794], [-0.018, -9.334, 5.794], [-0.018, -6.221, 5.794], [-0.018, -3.107, 5.794], [6.209, -9.334, 5.794], [3.095, -9.334, 5.794], [3.095, -6.221, 5.794], [-6.227, -6.227, 7.846], [-6.227, -3.113, 7.846], [-3.113, -9.34, 7.846], [-3.113, -6.227, 7.846], [-3.113, -3.113, 7.846], [0.0, -9.34, 7.846], [0.0, -6.227, 7.846], [0.0, -3.113, 7.846], [0.0, 0.0, 7.846], [3.114, -9.34, 7.846], [3.114, -6.227, 7.846], [-4.67, -4.67, 7.847], [-4.67, -1.557, 7.847], [-1.557, -7.784, 7.847], [-1.557, -4.67, 7.847], [-1.557, -1.557, 7.847], [1.557, -7.784, 7.847], [1.557, -4.67, 7.847], [-7.784, -4.67, 7.847], [-1.557, -10.897, 7.847], [4.67, -7.784, 7.847], [-4.67, -7.784, 7.847], [-4.714, -4.83, 10.032], [-4.568, -1.438, 10.033], [-1.597, -7.921, 10.04], [-1.527, -4.54, 10.039], [-1.579, -1.651, 10.046], [1.555, -7.762, 10.084], [1.401, -4.773, 10.032], [-7.726, -4.552, 10.048], [-1.533, -10.96, 10.044], [4.609, -7.67, 10.04], [-4.602, -7.747, 10.06], [-6.338, -6.318, 10.152], [-6.057, -3.078, 10.141], [-3.122, -9.399, 10.201], [-2.999, -6.213, 10.176], [-3.253, -3.152, 10.172], [0.012, -9.38, 10.257], [-0.19, -6.281, 10.173], [0.123, -3.066, 10.173], [-0.102, 0.03, 10.197], [3.253, -9.306, 10.202], [3.083, -6.084, 10.165], [-6.237, -6.117, 12.318], [-6.213, -3.141, 12.269], [-3.154, -9.312, 12.321], [-3.163, -6.308, 12.338], [-3.108, -3.004, 12.308], [-0.031, -9.254, 12.468], [0.023, -6.203, 12.301], [-0.054, -3.138, 12.332], [-3.022, -12.431, 12.39], [3.131, -9.364, 12.376], [3.088, -6.293, 12.296], [-4.525, -4.656, 12.192], [1.468, -10.812, 12.216], [-1.568, -7.719, 12.236], [-1.62, -4.7, 12.201], [-1.518, -1.505, 12.201], [1.572, -7.855, 12.228], [1.562, -4.626, 12.207], [-7.849, -4.707, 12.19], [-1.492, -10.809, 12.223], [4.749, -7.86, 12.229], [-4.864, -7.76, 12.227], [-6.31, -15.886, 14.921], [-7.437, -13.069, 15.249], [-8.477, -10.18, 15.236], [-3.392, -16.571, 15.047], [-4.506, -13.732, 15.355], [-5.633, -10.83, 15.182], [-0.541, -17.226, 15.157], [-1.62, -14.344, 15.334], [-2.801, -11.449, 15.08], [-3.925, -8.523, 15.146], [1.274, -14.999, 15.169], [0.075, -12.124, 14.876], [-10.377, -12.329, 15.154], [-5.141, -18.814, 15.158], [-4.856, -17.236, 17.902], [-5.976, -14.373, 17.899], [-7.044, -11.486, 17.916], [-1.962, -17.909, 17.899], [-3.064, -15.042, 17.879], [-4.162, -12.126, 17.909], [-5.304, -9.222, 17.866], [-0.16, -15.682, 17.84], [-1.288, -12.767, 17.931], [-2.423, -9.876, 17.849], [2.728, -16.332, 17.856], [-7.748, -16.547, 17.869], [-8.877, -13.678, 17.882], [-9.945, -10.799, 17.921], [-6.249, -15.995, 20.569], [-7.361, -13.104, 20.569], [-8.473, -10.212, 20.569], [-3.358, -16.662, 20.569], [-4.47, -13.771, 20.569], [-5.582, -10.88, 20.569], [-0.467, -17.329, 20.569], [-1.579, -14.438, 20.569], [-2.691, -11.547, 20.569], [-3.803, -8.656, 20.569], [1.312, -15.105, 20.569], [0.2, -12.214, 20.569], [-10.252, -12.436, 20.569], [-5.137, -18.886, 20.569], [-4.915, -17.181, 23.355], [-6.027, -14.29, 23.355], [-7.139, -11.398, 23.355], [-2.024, -17.848, 23.355], [-3.136, -14.957, 23.355], [-4.248, -12.066, 23.355], [-5.36, -9.175, 23.355], [-0.245, -15.624, 23.355], [-1.357, -12.733, 23.355], [-2.469, -9.842, 23.355], [2.646, -16.291, 23.355], [-7.806, -16.514, 23.355], [-8.918, -13.622, 23.355], [-10.03, -10.731, 23.355]]}, "work_of_adhesion_is_capped": "The calculated work to part is larger than the metal's own work of cohesion, so the work of adhesion is the latter. The work to part is the interface's, and a margin of under about 0.1 J/m² doesn't settle which would break first.", "run_times": ["search of a film's placings with PET-MAD (144 atoms): 85 s on 16 vCPUs (AMD EPYC).", "r²SCAN+rVV10 relaxation of a slab, 5 runs (56 to 144 atoms): 98 to 1,329 s each on 16 vCPUs (AMD EPYC)."]}